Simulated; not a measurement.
{"formula": "La2Ti2O7", "space_group": "P2_1", "property": "relaxed structure and ground state", "method": {"name": "r²SCAN+D3", "program": "dft", "in_general": "The crystal is relaxed with density functional theory in a plane-wave PAW code, using r²SCAN+D3, with spin. That is r²SCAN, a meta-GGA functional, with the D3(BJ) correction for dispersion forces. DFT starts from a learned potential's guess (PET-MAD or PET-OMat) where that lies near the starting structure, and from the starting structure too where the guess goes far. A few collinear magnetic orders are tried wherever a moment survives, and the relaxation keeps the starting symmetry unless such an order lowers it. All this is at 0 K, for perfectly ordered crystals, without zero-point energy, spin–orbit coupling or a Hubbard U. D3 adds an attraction between pairs of atoms, whose strength goes by their elements and their numbers of neighbours. It is used with Becke–Johnson damping and without its three-body term. D4 has one, but its pair terms differ too, since they depend on charges and have other fitted numbers. In the binding between layers, chains or molecules, that difference outweighed the triples in about half of 38 crystals that we compared. For some elements the pairs' strength can change abruptly with the number of neighbours, which put steps of up to 75 meV per atom in the energies of their measured crystals as we scaled the cells. Such steps turned up with Cr, Mn, Fe, Co, Ni, Ge, Mo, Tc, Ru, Pd, In, Sn, W, Re, Tl and Pb, though seldom with some of them."}, "values": {"volume_Å3_per_atom": 12.59, "density_g_per_cm3": 5.82, "formation_energy_eV_per_atom": -3.673, "band_gap_eV": 3.3, "least_direct_gap_eV": 3.32, "magnetic_order": "none"}, "structure": {"cell": {"a": 7.775, "b": 5.54, "c": 13.004, "beta": 98.62}, "sites": [["La", "2a", 0.1476, 0, 0.0834], ["La", "2a", 0.2264, 0.5867, 0.4018], ["La", "2a", 0.2791, 0.0924, 0.6147], ["La", "2a", 0.3504, 0.5419, 0.8899], ["Ti", "2a", 0.0317, 0.581, 0.6191], ["Ti", "2a", 0.0781, 0.0517, 0.8231], ["Ti", "2a", 0.417, 0.5481, 0.1736], ["Ti", "2a", 0.4725, 0.0822, 0.3793], ["O", "2a", 0.0322, 0.3247, 0.5173], ["O", "2a", 0.0301, 0.8913, 0.6863], ["O", "2a", 0.0871, 0.7906, 0.9086], ["O", "2a", 0.1028, 0.3812, 0.727], ["O", "2a", 0.1214, 0.2722, 0.931], ["O", "2a", 0.1741, 0.6281, 0.1954], ["O", "2a", 0.2233, 0.0473, 0.3923], ["O", "2a", 0.2734, 0.6547, 0.5935], ["O", "2a", 0.3274, 0.0179, 0.8088], ["O", "2a", 0.3836, 0.2772, 0.1012], ["O", "2a", 0.4028, 0.7631, 0.0607], ["O", "2a", 0.4383, 0.3957, 0.315], ["O", "2a", 0.477, 0.324, 0.5192], ["O", "2a", 0.4888, 0.8871, 0.27]], "relaxed_in": "r²SCAN+D3", "starting_structure": "a measured one from the Crystallography Open Database", "before_relaxation": {"space_group": "P2_1", "cell": {"a": 7.8, "b": 5.546, "c": 13.011, "beta": 98.6}, "sites": [["La", "2a", 0.1475, 0, 0.0836], ["La", "2a", 0.2259, 0.587, 0.4007], ["La", "2a", 0.2789, 0.0913, 0.6138], ["La", "2a", 0.3502, 0.5387, 0.8909], ["Ti", "2a", 0.032, 0.5783, 0.6191], ["Ti", "2a", 0.078, 0.0467, 0.8228], ["Ti", "2a", 0.4167, 0.5438, 0.1737], ["Ti", "2a", 0.4729, 0.0815, 0.38], ["O", "2a", 0.03, 0.3173, 0.516], ["O", "2a", 0.033, 0.8813, 0.687], ["O", "2a", 0.089, 0.7873, 0.909], ["O", "2a", 0.098, 0.3723, 0.726], ["O", "2a", 0.121, 0.2633, 0.932], ["O", "2a", 0.175, 0.6203, 0.2], ["O", "2a", 0.224, 0.0423, 0.391], ["O", "2a", 0.275, 0.6433, 0.59], ["O", "2a", 0.327, 0.0183, 0.812], ["O", "2a", 0.387, 0.2723, 0.102], ["O", "2a", 0.401, 0.7523, 0.06], ["O", "2a", 0.441, 0.3863, 0.311], ["O", "2a", 0.479, 0.3153, 0.52], ["O", "2a", 0.483, 0.8783, 0.271]]}}, "measured": ["Measured at an unlisted temperature: a = 7.800 Å, b = 5.546 Å, c = 13.011 Å and β = 98.60° (Gasperin, Acta Crystallographica B, 1975; COD 1001022). The relaxed volume is 0.5% smaller. In the measured cell, the relaxed fractional coordinates put every atom within 0.07 Å of its measured place."], "notes_on_the_results": {"notes": ["Relaxed La₂Ti₂O₇: space group P2_1, 44 atoms in the primitive cell, 12.59 Å³ per atom, 5.82 g/cm³", "Neighbours: La1 has 7 O at 2.38 to 2.53 Å [2 more O at 3.37 to 3.43 Å]. La2 has 10 O at 2.38 to 2.99 Å [2 more O at 3.28 to 3.30 Å]. La3 has 9 O at 2.44 to 2.87 Å [3 more O at 3.12 to 3.13 Å]. La4 has 10 O at 2.43 to 3.09 Å. Ti1 has 6 O at 1.81 to 2.23 Å [TiO₆ octahedron, uneven bonds, angles 79 to 102°]. Ti2, Ti3 and Ti4 have 6 O (5 at 1.77 to 2.01 and 1 at 2.24 to 2.28 Å) [TiO₆ octahedron, uneven bonds, angles 78 to 103°]. O1 and O13 have 2 Ti (1 at 1.94 to 1.95 and 1 at 2.23 to 2.26 Å) and 3 La at 2.48 to 2.74 Å. O2, O6, O8 and O12 have 2 Ti at 1.93 to 2.01 Å (140 to 151° apart) and 2 La at 2.38 to 2.66 Å. O3, O5 and O11 have 1 Ti at 1.82 to 1.88 Å and 3 La at 2.43 to 2.53 Å. O4 and O14 have 2 Ti (1 at 1.81 and 1 at 2.24 to 2.28 Å) (152 to 153° apart) and 2 La at 2.68 to 2.79 Å. O7 and O9 have 2 Ti at 1.97 to 1.98 Å (164 to 166° apart) and 3 La (1 at 2.53 to 2.55 and 2 at 2.84 to 3.09 Å). O10 has 1 Ti at 1.77 Å and 3 La (1 at 2.38, 1 at 2.43 and 1 at 3.09 Å). The shortest La–Ti distance is 3.33 Å, Ti–Ti 3.70 Å and La–La 3.87 Å.", "Formation energy: −3.673 eV per atom, from double hcp La (space group P6_3/mmc), ω-Ti (space group P6/mmm; r²SCAN+D3 puts this form 22 meV per atom lower than hcp Ti) and O₂ molecules.", "Magnetism: no moments survive from a start with parallel spins.", "Band gap (r²SCAN+D3): 3.30 eV, indirect, from a point near k = (0, 0.17, 0) to Γ. At their nearest, the two edges' k-points lie 0.19 Å⁻¹ apart. The least direct gap is 3.32 eV, at Γ. Here k is in the reciprocal axes of the conventional cell."]}, "run_times": {"this_calculation": ["The learned potential PET-MAD, first guess at the structure, which DFT may not use (44 atoms): 22 s on 4 vCPUs (AMD EPYC).", "r²SCAN+D3 single point, 2 runs (44 atoms): 29 s (18 k-points, spin-polarised) and 39 s (80 k-points) on 16 vCPUs.", "r²SCAN+D3 relaxation (44 atoms, 18 k-points, 8 steps): 22 s on 16 vCPUs (AMD EPYC).", "r²SCAN+D3 single point with band energies, 2 runs (44 atoms, 18 k-points): 25 s (bands at 15 k-points) and 47 s (bands at 72 k-points) on 16 vCPUs.", "s-dftd3, D3 dispersion energies at several volumes (44 atoms): 1 s on 4 vCPUs (AMD EPYC).", "Together these used 45 vCPU-minutes."]}}